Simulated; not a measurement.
{"subject": "Diffusion of Cl along the coincidence interface of Mo(110) with N-terminated wurtzite AlN(000-1)", "series": ["Solutes and the host's own atoms diffusing along the coincidence interface of Mo(110) with N-terminated wurtzite AlN(000-1), in which the moving element changes", "Diffusion of Cl along interfaces of Mo (bcc), in which the liner or cap changes"], "method": "Plane-wave PAW r²SCAN, at a cutoff of 510 eV, with no spin–orbit coupling, zero-point energy, tunnelling or entropy. The periodic cell has 152 sites and one defect, 8.2 Å from its images. Its size is fixed, as are the atoms at its second interface, 13.3 Å away through the Mo and 10.5 Å on the other side. The perfect crystal's cell has 128 sites, and meshes that are about as dense. A learned potential proposed the defect's forms and the hops between them, some of several atoms at once, from 4.5 Å into the Mo, where heights are negative, to 1.0 Å beyond the interface. The guest wasn't tried on the sites of the AlN or inside that, where it may lie lower. An optimiser of ours then relaxed on r²SCAN's forces the forms that might be lowest, and the forms and saddles of the lowest routes, aiming at 0.03 eV/Å, on 5 k-points and with a Gaussian smearing of 0.25 eV. Those runs had no spin. It passed by those of the host's hops that the potential, corrected by the case's DFT results, put about 0.3 eV or more under their route's top. For some lesser hop it found only a path that stays under the route's top, and no saddle. Hops in which atoms pass from site to site in a ring round the cell were left out. Each relaxed hop was traced from end to end, in steps that move no atom by more than about 1 Å, so a short one may have no points but its ends and its top. No frequencies were calculated. Each energy is a single point on 30 k-points, with a search for lower electronic states, extrapolated from a smearing of 0.15 eV. There the program solves a few k-points and interpolates to the rest, and the search's trials take a coarser mesh. The other methods are such single points on r²SCAN's deciding structures, on 30 k-points, scaled to their own volume of Mo: PBEsol (480 eV, lengths × 0.9932) and RPBE (480 eV, lengths × 1.008). Lengths, charges and moments are r²SCAN's. A route is a chain of hops that carries Cl on without end, at least partly along the named direction, and its migration barrier is its highest point over that defect's lowest form. A guest and its vacancy or extra atom travel together, within about half the cell's width, so routes on which they part are left out. Each activation energy counts from the lowest state in its own cell, so where the interface binds the mover it can have a higher one than the crystal and still carry more. An activation energy adds the cost of forming that defect from the lowest state of Cl in the same cell, with the host's atoms taken from or given to the perfect crystal.", "known_errors": "In random cases without a gap, a second search, twice as hard and on another potential, changed the easiest direction's value by 0.03 eV on average (2% of the mean value), and by over 0.1 eV in 4 of 32, and the other direction's by 0.02 eV on average (1% of the mean value), and by over 0.1 eV in 3 of 32. In tests, mostly of metals' grain boundaries, a new search in a cell of about twice the area changed the easiest direction's value by 0.15 eV on average (8% of the mean value), and by over 0.1 eV in 7 of 12, and the other direction's by 0.13 eV on average (6% of the mean value), and by over 0.1 eV in 3 of 11. One ordered boundary or interface at 0 K isn't a real one, which is more disordered and has many routes.", "lab_check": "This sort missed its lab check, of activation energies along wires' interfaces. Differences between liners or caps were off by 0.39 eV, or 128% of their measured size. Real liners and caps are often amorphous, and ours are crystals.", "clean_interface": {"method": "r²SCAN", "surface_cells_of_wire_and_partner": [6, 5], "angle_between_their_shortest_lattice_vectors_deg": 19.5, "wire_strain_percent": 0, "partner_principal_strains_percent": [1.4, -0.6], "wire_thickness_A": 13.3, "partner_thickness_A": 10.4, "wire_atoms_in_a_full_layer": 12, "wire_atoms_added_at_the_interface": 0, "wires_outer_layers": [{"atoms": 12, "spacing_from_the_partners_first_layer_A": 2.01}], "pairs_across_the_interface": {"Mo-Al": {"shortest_A": 2.73, "within_3.3_A": {"pairs_per_nm2": 21.4, "mean_A": 2.97}}, "Mo-N": {"shortest_A": 2.14, "within_2.7_A": {"pairs_per_nm2": 21.4, "mean_A": 2.39}}}, "work_of_separation_J_m2": 4.03, "work_of_parting_one_layer_within_the_wire_J_m2": 5.54, "found_by": "learned potentials' searches over translations and the number of the wire's atoms, with the lowest forms relaxed in r²SCAN. The orientation and termination were chosen, and the interface was kept sharp."}, "doubts": ["Some of these results are doubtful; see the notes after them."], "in_the_perfect_crystal": [{"defect": "Cl on a site", "searched": {"PET-MAD": {"starts": 5, "forms": 1}, "r²SCAN": {"forms": 1}}, "forms": [{"form": "A", "Cl": {"neighbours_A": {"Mo": [2.49, 2.49, 2.49, 2.49]}, "next_atom_beyond_those_A": 2.77, "Voronoi_volume_A3": 15.7, "from_the_nearest_Mo_site_A": 0.47, "Bader_charge_e": -0.8}, "over_the_lowest_form_eV": {"r²SCAN": 0.0}}], "lowest_form_over_the_lowest_state_of_Cl_here_eV": {"r²SCAN": 0.0, "PBEsol": 0.0, "RPBE": 0.0}}, {"defect": "Cl in place of Mo, with one Mo vacancy", "not_calculated": "The learned potential put this defect's forms, and any routes that it found, over 1 eV above another's."}, {"defect": "Cl as an interstitial, or on a site beside an interstitial Mo atom", "searched": {"PET-MAD": {"starts": 42, "forms": 2, "paths": 99}, "r²SCAN": {"forms": 2, "paths": 4, "further_tops_looked_at": 4}}, "forms": [{"form": "A", "Cl": {"neighbours_A": {"Mo": [2.17, 2.17, 2.17, 2.17]}, "next_atom_beyond_those_A": 2.86, "Voronoi_volume_A3": 12.3, "from_the_nearest_Mo_site_A": 1.76, "Bader_charge_e": -0.99}, "over_the_lowest_form_eV": {"r²SCAN": 0.0}}], "lowest_form_over_the_lowest_state_of_Cl_here_eV": {"r²SCAN": 2.98, "PBEsol": 3.1, "RPBE": 2.91}, "main_hops": [{"hop": 1, "between_forms": ["A", "A"], "atoms_that_move_A": [["Cl", 1.11]], "Cl_at_the_top": {"neighbours_A": {"Mo": [2.15, 2.15, 2.17, 2.38, 2.4]}, "next_atom_beyond_those_A": 2.9, "Voronoi_volume_A3": 12.5, "Bader_charge_e": -0.99}, "top_over_its_two_ends_eV": {"r²SCAN": [0.09, 0.09]}, "top_over_the_lowest_form_eV": {"r²SCAN": 0.09}}], "lowest_route_in_any_direction": {"hops_in_a_repeat": 3, "repeat_A": 2.74, "highest_hop": 1, "migration_barrier_eV": {"r²SCAN": 0.09, "PBEsol": 0.06, "RPBE": 0.08}}}], "at_the_interface": [{"defect": "Cl on a site", "searched": {"PET-MAD": {"starts": 28, "forms": 15}, "r²SCAN": {"forms": 3}}, "forms": [{"form": "A", "Cl": {"height_A": -1.27, "neighbours_A": {"Mo": [2.45, 2.47, 2.56, 2.64, 2.87, 2.88, 2.97, 3.05], "N": [2.8, 2.87], "Al": [2.82]}, "next_atom_beyond_those_A": 3.25, "Voronoi_volume_A3": 15.1, "from_the_nearest_Mo_site_A": 0.33, "Bader_charge_e": -0.78}, "over_the_lowest_form_eV": {"r²SCAN": 0.0}}, {"form": "B", "Cl": {"height_A": -1.31, "neighbours_A": {"Mo": [2.46, 2.51, 2.53, 2.56, 2.65, 3.04, 3.1], "N": [2.73, 2.99], "Al": [2.96]}, "next_atom_beyond_those_A": 3.28, "Voronoi_volume_A3": 15.4, "from_the_nearest_Mo_site_A": 0.47, "Bader_charge_e": -0.78}, "over_the_lowest_form_eV": {"r²SCAN": 0.1}}], "lowest_form_over_the_lowest_state_of_Cl_here_eV": {"r²SCAN": 0.0, "PBEsol": 0.0, "RPBE": 0.05}}, {"defect": "Cl in place of Mo, with one Mo vacancy", "searched": {"PET-MAD": {"starts": 292, "forms": 314, "paths": 800}, "r²SCAN": {"forms": 43, "paths": 28, "further_tops_looked_at": 34}}, "forms": [{"form": "A", "Cl": {"height_A": -1.39, "neighbours_A": {"Mo": [2.41, 2.46, 2.49, 2.55]}, "next_atom_beyond_those_A": 2.85, "Voronoi_volume_A3": 17.9, "from_the_nearest_Mo_site_A": 0.79, "Bader_charge_e": -0.69}, "emptiest_Mo_site_before_it_was_emptied": {"height_A": -1.03, "neighbours_A": {"N": [2.45, 2.48], "Mo": [2.61, 2.62, 2.67, 2.74, 2.84, 2.84, 3.04], "Al": [2.76]}, "next_atom_beyond_those_A": 3.1, "Voronoi_volume_A3": 14.7}, "nearest_atom_to_that_site_now_A": 2.24, "Cl_to_that_A": 2.24, "over_the_lowest_form_eV": {"r²SCAN": 0.0}}, {"form": "B", "Cl": {"height_A": -1.39, "neighbours_A": {"Mo": [2.42, 2.45, 2.51, 2.56], "N": [2.76], "Al": [2.97]}, "next_atom_beyond_those_A": 3.24, "Voronoi_volume_A3": 18.3, "from_the_nearest_Mo_site_A": 0.8, "Bader_charge_e": -0.71}, "emptiest_Mo_site_before_it_was_emptied": {"height_A": -1.03, "neighbours_A": {"N": [2.45, 2.48], "Mo": [2.61, 2.62, 2.67, 2.74, 2.84, 2.84, 3.04], "Al": [2.76]}, "next_atom_beyond_those_A": 3.1, "Voronoi_volume_A3": 14.7}, "nearest_atom_to_that_site_now_A": 2.04, "Cl_to_that_A": 2.04, "over_the_lowest_form_eV": {"r²SCAN": 0.02}}, {"form": "C", "Cl": {"height_A": -1.19, "neighbours_A": {"Mo": [2.4, 2.51, 2.58], "N": [2.63]}, "next_atom_beyond_those_A": 2.91, "Voronoi_volume_A3": 19.4, "from_the_nearest_Mo_site_A": 1.19, "Bader_charge_e": -0.68}, "emptiest_Mo_site_before_it_was_emptied": {"height_A": -1.02, "neighbours_A": {"N": [2.37, 2.62], "Mo": [2.62, 2.65, 2.72, 2.75, 2.77, 2.84, 3.09, 3.11, 3.12], "Al": [2.8]}, "next_atom_beyond_those_A": 3.13, "Voronoi_volume_A3": 14.8}, "nearest_atom_to_that_site_now_A": 1.46, "Cl_to_that_A": 1.46, "over_the_lowest_form_eV": {"r²SCAN": 0.05}}, {"form": "D", "Cl": {"height_A": -1.21, "neighbours_A": {"Mo": [2.39, 2.5, 2.53], "N": [2.65]}, "next_atom_beyond_those_A": 2.94, "Voronoi_volume_A3": 18.6, "from_the_nearest_Mo_site_A": 1.12, "Bader_charge_e": -0.69}, "emptiest_Mo_site_before_it_was_emptied": {"height_A": -0.99, "neighbours_A": {"N": [2.46, 2.48], "Mo": [2.62, 2.66, 2.7, 2.74, 2.76, 2.78], "Al": [2.73]}, "next_atom_beyond_those_A": 3.07, "Voronoi_volume_A3": 14.8}, "nearest_atom_to_that_site_now_A": 1.67, "Cl_to_that_A": 1.67, "over_the_lowest_form_eV": {"r²SCAN": 0.51}}, {"form": "E", "Cl": {"height_A": -1.36, "neighbours_A": {"Mo": [2.4, 2.42, 2.49, 2.58]}, "next_atom_beyond_those_A": 2.87, "Voronoi_volume_A3": 17.6, "from_the_nearest_Mo_site_A": 0.86, "Bader_charge_e": -0.68}, "emptiest_Mo_site_before_it_was_emptied": {"height_A": -1.01, "neighbours_A": {"N": [2.19], "Mo": [2.62, 2.65, 2.68, 2.75, 2.77, 2.81], "Al": [2.99]}, "next_atom_beyond_those_A": 3.05, "Voronoi_volume_A3": 15.1}, "nearest_atom_to_that_site_now_A": 2.06, "Cl_to_that_A": 2.06, "over_the_lowest_form_eV": {"r²SCAN": 0.72}}, {"form": "F", "Cl": {"height_A": -1.22, "neighbours_A": {"Mo": [2.43, 2.52, 2.65, 2.83, 2.83, 2.88, 3.0, 3.08], "N": [2.63], "Al": [3.08]}, "next_atom_beyond_those_A": 3.25, "Voronoi_volume_A3": 16.4, "from_the_nearest_Mo_site_A": 0.23, "Bader_charge_e": -0.76}, "emptiest_Mo_site_before_it_was_emptied": {"height_A": -1.03, "neighbours_A": {"N": [2.45, 2.48], "Mo": [2.61, 2.62, 2.67, 2.74, 2.84, 2.84, 3.04], "Al": [2.76]}, "next_atom_beyond_those_A": 3.1, "Voronoi_volume_A3": 14.7}, "nearest_atom_to_that_site_now_A": 2.43, "Cl_to_that_A": 3.19, "over_the_lowest_form_eV": {"r²SCAN": 1.12}}, {"form": "G", "Cl": {"height_A": -1.35, "neighbours_A": {"Mo": [2.4, 2.44, 2.54, 2.71, 2.76], "N": [2.75, 3.02], "Al": [2.98]}, "next_atom_beyond_those_A": 3.1, "Voronoi_volume_A3": 16.6, "from_the_nearest_Mo_site_A": 0.46, "Bader_charge_e": -0.75}, "emptiest_Mo_site_before_it_was_emptied": {"height_A": -0.99, "neighbours_A": {"N": [2.14]}, "next_atom_beyond_those_A": 2.67, "Voronoi_volume_A3": 15.0}, "nearest_atom_to_that_site_now_A": 2.12, "Cl_to_that_A": 2.96, "over_the_lowest_form_eV": {"r²SCAN": 1.63}}], "lowest_form_over_the_lowest_state_of_Cl_here_eV": {"RPBE": 0.0}, "main_hops": [{"hop": 1, "between_forms": ["one that isn't listed", "A"], "atoms_that_move_A": [["Mo", 2.9]], "Mo_at_the_top": {"height_A": -1.06, "neighbours_A": {"N": [2.2], "Mo": [2.42, 2.56, 2.73], "Cl": [2.52]}, "next_atom_beyond_those_A": 2.98, "Voronoi_volume_A3": 17.2, "Bader_charge_e": 0.48}, "top_over_the_lowest_form_eV": {"r²SCAN": 1.9}}, {"hop": 2, "between_forms": ["F", "E"], "atoms_that_move_A": [["Mo", 3.04], ["Cl", 2.05]], "Cl_at_the_top": {"height_A": -1.23, "neighbours_A": {"Mo": [2.43, 2.45, 2.53, 2.54, 2.96], "N": [2.7, 3.02], "Al": [2.93]}, "next_atom_beyond_those_A": 3.22, "Voronoi_volume_A3": 17.0, "Bader_charge_e": -0.75}, "top_over_its_two_ends_eV": {"r²SCAN": [0.85, 1.26]}, "top_over_the_lowest_form_eV": {"r²SCAN": 1.97}}, {"hop": 3, "between_forms": ["D", "G"], "atoms_that_move_A": [["Mo", 2.86], ["Cl", 1.31]], "Cl_at_the_top": {"height_A": -1.33, "neighbours_A": {"Mo": [2.45, 2.49, 2.51, 2.66, 2.7, 2.97], "N": [2.75, 3.11], "Al": [3.08]}, "next_atom_beyond_those_A": 3.45, "Voronoi_volume_A3": 16.7, "Bader_charge_e": -0.76}, "top_over_its_two_ends_eV": {"r²SCAN": [1.66, 0.53]}, "top_over_the_lowest_form_eV": {"r²SCAN": 2.16}}], "lowest_route_along_[-111]": {"hops_in_a_repeat": 24, "repeat_A": {"[-111]": 5.46, "[1-12]": 0.0}, "highest_hop": 2, "migration_barrier_eV": {"r²SCAN": 1.97, "PBEsol": 2.07, "RPBE": 1.85}}, "lowest_route_along_[1-12]": {"hops_in_a_repeat": 23, "repeat_A": {"[-111]": 2.73, "[1-12]": 7.72}, "highest_hop": 3, "migration_barrier_eV": {"r²SCAN": 2.16, "PBEsol": 2.34, "RPBE": 2.04}}}, {"defect": "Cl as an interstitial, or on a site beside an interstitial Mo atom", "not_calculated": "The learned potential put this defect's forms, and any routes that it found, over 1 eV above another's."}], "result": {"in the perfect crystal": {"carried_in_r²SCAN_by": "Cl as an interstitial, or on a site beside an interstitial Mo atom", "activation_energy_eV": {"r²SCAN": 3.07, "PBEsol": 3.16, "RPBE": 2.99}}, "along [-111]": {"carried_in_r²SCAN_by": "Cl in place of Mo, with one Mo vacancy", "activation_energy_eV": {"r²SCAN": 1.98, "PBEsol": 2.45, "RPBE": 1.85}}, "along [1-12]": {"carried_in_r²SCAN_by": "Cl in place of Mo, with one Mo vacancy", "activation_energy_eV": {"r²SCAN": 2.17, "PBEsol": 2.71, "RPBE": 2.04}}, "segregation_energy_eV_negative_if_bound": {"r²SCAN": -2.86, "PBEsol": -2.47, "RPBE": -2.62}, "easiest_top_over_the_lowest_state_in_the_perfect_crystal_eV": {"r²SCAN": -0.88, "PBEsol": -0.02, "RPBE": -0.76}, "easiest_direction_less_the_perfect_crystal_eV": {"r²SCAN": -1.09, "PBEsol": -0.72, "RPBE": -1.14}, "agreement": "The methods agree on the sign. In r²SCAN, PBEsol and RPBE the activation energy is lower along the interface. They span 0.42 eV, or 37% of the largest.", "with_the_segregation_energy_counted": {"about": "That difference plus the segregation energy is the change in the activation energy of the flux of Cl, while it's dilute and in equilibrium with the perfect crystal. A strongly bound one soon fills its sites, and then gains less.", "easiest_direction_less_the_perfect_crystal_eV": {"r²SCAN": -3.95, "PBEsol": -3.19, "RPBE": -3.75}, "agreement": "The methods agree on the sign. In r²SCAN, PBEsol and RPBE that flux has a lower activation energy along the interface. They span 0.76 eV, or 19% of the largest."}, "log10_rates": {"about": "The common logarithm of (kT/h) exp(−E/kT), per second, with that activation energy as E. The prefactor is assumed, and entropies and correlation are left out, so it may be off by a few powers of ten.", "at_100_C": {"easiest direction": {"r²SCAN": -13.9, "PBEsol": -20.2, "RPBE": -12.1, "spread": 8.1}, "perfect crystal": {"r²SCAN": -28.6, "PBEsol": -29.8, "RPBE": -27.5, "spread": 2.3}}, "at_400_C": {"easiest direction": {"r²SCAN": -1.7, "PBEsol": -5.2, "RPBE": -0.7, "spread": 4.5}, "perfect crystal": {"r²SCAN": -9.8, "PBEsol": -10.5, "RPBE": -9.2, "spread": 1.3}}}}, "structures": {"of": "Cl in place of Mo, with one Mo vacancy, at the interface, relaxed in r²SCAN", "cell_A": [[-2.7286, 7.7175, 0.0], [-10.9142, 0.0, 0.0], [-1.0442, -0.6612, 23.7837]], "interface_at_z_A": 11.89, "symbols": "N N N N N Al Al Al Al Al N N N N N Al Al Al Al Al Mo Mo Mo Mo Mo Mo Mo Mo Mo Mo Mo Mo N N N N N Al Al Al Al Al N N N N N Al Al Al Al Al N N N N N Al Al Al Al Al N N N N N Al Al Al Al Al N N N N N Al Al Al Al Al N N N N N Al Al Al Al Al Mo Mo Mo Mo Mo Mo Mo Mo Mo Mo Mo Mo Mo Mo Mo Mo Mo Mo Mo Mo Mo Mo Mo Mo Mo Mo Mo Mo Mo Mo Mo Mo Mo Mo Mo Mo Mo Mo Mo Mo Mo Mo Mo Mo Mo Mo Mo Mo Mo Mo Mo Mo Mo Mo Mo Mo Mo Mo Cl", "lowest_form_A": [[-8.13, 5.99, 20.38], [-5.42, 1.34, 20.42], [-5.43, 4.42, 20.34], [-2.67, -0.19, 20.37], [-2.71, 2.91, 20.39], [-6.33, -0.21, 21.06], [-6.36, 2.88, 21.02], [-6.3, 5.96, 21.0], [-3.6, 1.35, 21.03], [-3.64, 4.48, 21.0], [-2.67, 5.99, 20.38], [0.04, 1.34, 20.42], [0.03, 4.42, 20.34], [2.79, -0.19, 20.37], [2.75, 2.91, 20.39], [-0.88, -0.21, 21.06], [-0.9, 2.88, 21.02], [-0.84, 5.96, 21.0], [1.86, 1.35, 21.03], [1.82, 4.48, 21.0], [-7.07, 6.2, 23.65], [-5.21, 1.09, 23.52], [-6.07, 3.68, 23.65], [-4.33, 6.13, 23.61], [-2.48, 1.01, 23.63], [-3.35, 3.6, 23.63], [-1.61, 6.2, 23.65], [0.25, 1.09, 23.52], [-0.61, 3.68, 23.65], [1.13, 6.13, 23.61], [2.97, 1.01, 23.63], [2.11, 3.6, 23.63], [-0.81, -0.2, 12.79], [-6.29, 2.86, 12.98], [-6.33, 5.97, 12.9], [-3.57, 1.45, 12.89], [-3.59, 4.43, 12.9], [-8.13, 5.97, 13.47], [-5.37, 1.27, 13.41], [-5.4, 4.42, 13.51], [-2.66, -0.13, 13.35], [-2.66, 2.89, 13.59], [-8.13, 5.97, 15.37], [-5.4, 1.31, 15.35], [-5.39, 4.42, 15.4], [-2.66, -0.19, 15.32], [-2.66, 2.9, 15.45], [-0.88, -0.2, 15.97], [-6.31, 2.86, 15.97], [-6.31, 5.99, 15.95], [-3.6, 1.33, 15.96], [-3.6, 4.44, 16.01], [-6.33, -0.2, 17.88], [-6.34, 2.87, 17.88], [-6.33, 5.98, 17.85], [-3.61, 1.34, 17.87], [-3.61, 4.44, 17.9], [-8.13, 5.98, 18.48], [-5.41, 1.33, 18.5], [-5.42, 4.43, 18.46], [-2.68, -0.2, 18.48], [-2.7, 2.89, 18.48], [4.49, -0.28, 12.78], [-0.86, 2.87, 12.99], [-0.86, 5.91, 12.98], [1.9, 1.33, 12.82], [1.86, 4.38, 12.88], [-2.66, 5.97, 13.5], [0.07, 1.34, 13.49], [0.05, 4.39, 13.56], [2.76, -0.24, 13.53], [2.83, 2.85, 13.53], [-2.68, 5.98, 15.39], [0.07, 1.34, 15.38], [0.07, 4.42, 15.44], [2.78, -0.2, 15.41], [2.78, 2.88, 15.41], [4.59, -0.21, 15.98], [-0.86, 2.87, 16.01], [-0.87, 5.97, 16.0], [1.86, 1.34, 16.01], [1.88, 4.43, 16.0], [-0.88, -0.19, 17.87], [-0.88, 2.87, 17.9], [-0.88, 5.98, 17.88], [1.84, 1.35, 17.9], [1.86, 4.44, 17.89], [-2.68, 5.99, 18.48], [0.04, 1.33, 18.51], [0.04, 4.43, 18.47], [2.78, -0.2, 18.48], [2.77, 2.89, 18.49], [-6.9, 5.57, 2.03], [-5.08, 0.44, 2.02], [-5.97, 2.99, 2.01], [-4.16, 5.58, 2.04], [-2.36, 0.44, 2.0], [-3.26, 2.99, 2.02], [-2.34, 4.28, 4.24], [-3.26, 6.87, 4.24], [-1.45, 1.72, 4.25], [-5.08, 4.29, 4.26], [-5.99, 6.87, 4.27], [-4.17, 1.71, 4.24], [-3.26, 3.01, 6.47], [-4.16, 5.57, 6.47], [-2.36, 0.43, 6.49], [-6.0, 3.01, 6.47], [-6.9, 5.6, 6.52], [-5.09, 0.45, 6.51], [-4.22, 1.76, 8.71], [-5.05, 4.3, 8.67], [-5.91, 6.81, 8.7], [-1.46, 1.73, 8.74], [-2.36, 4.27, 8.68], [-3.26, 6.87, 8.72], [-6.11, 3.04, 10.92], [-6.75, 5.39, 10.83], [-3.38, 3.1, 10.93], [-4.03, 5.49, 10.94], [-1.44, 5.57, 2.03], [0.38, 0.44, 2.02], [-0.51, 2.99, 2.01], [1.3, 5.58, 2.04], [3.1, 0.43, 2.0], [2.2, 2.99, 2.02], [3.1, 4.29, 4.25], [2.2, 6.87, 4.26], [4.01, 1.72, 4.25], [0.38, 4.29, 4.25], [-0.53, 6.87, 4.26], [1.28, 1.72, 4.25], [2.19, 3.02, 6.49], [1.28, 5.59, 6.49], [3.1, 0.44, 6.48], [-0.55, 3.0, 6.47], [-1.45, 5.58, 6.47], [0.37, 0.43, 6.48], [1.21, 1.73, 8.68], [0.37, 4.32, 8.69], [-0.52, 6.89, 8.73], [3.91, 1.75, 8.73], [3.05, 4.3, 8.71], [2.17, 6.89, 8.81], [0.32, 0.34, 10.87], [-0.58, 3.02, 10.9], [-1.34, 5.59, 10.84], [3.0, 0.52, 10.85], [2.02, 3.03, 10.9], [1.22, 5.6, 11.08], [-4.48, 0.16, 10.51]], "top_of_the_easiest_route_A": [[-8.13, 5.99, 20.38], [-5.42, 1.34, 20.42], [-5.43, 4.42, 20.34], [-2.67, -0.19, 20.37], [-2.71, 2.91, 20.39], [-6.33, -0.21, 21.06], [-6.36, 2.88, 21.02], [-6.3, 5.96, 21.0], [-3.6, 1.35, 21.03], [-3.64, 4.48, 21.0], [-2.67, 5.99, 20.38], [0.04, 1.34, 20.42], [0.03, 4.42, 20.34], [2.79, -0.19, 20.37], [2.75, 2.91, 20.39], [-0.88, -0.21, 21.06], [-0.9, 2.88, 21.02], [-0.84, 5.96, 21.0], [1.86, 1.35, 21.03], [1.82, 4.48, 21.0], [-7.07, 6.2, 23.65], [-5.21, 1.09, 23.52], [-6.07, 3.68, 23.65], [-4.33, 6.13, 23.61], [-2.48, 1.01, 23.63], [-3.35, 3.6, 23.63], [-1.61, 6.2, 23.65], [0.25, 1.09, 23.52], [-0.61, 3.68, 23.65], [1.13, 6.13, 23.61], [2.97, 1.01, 23.63], [2.11, 3.6, 23.63], [-0.84, -0.23, 12.86], [-6.31, 2.86, 12.95], [-6.22, 5.95, 13.06], [-3.63, 1.28, 13.01], [-3.61, 4.41, 12.9], [-8.07, 5.96, 13.44], [-5.48, 1.25, 13.5], [-5.39, 4.4, 13.54], [-2.66, -0.23, 13.54], [-2.7, 2.84, 13.5], [-8.14, 5.94, 15.36], [-5.42, 1.3, 15.4], [-5.39, 4.38, 15.44], [-2.65, -0.2, 15.44], [-2.68, 2.87, 15.41], [-0.86, -0.22, 16.03], [-6.33, 2.84, 16.0], [-6.32, 5.95, 15.95], [-3.61, 1.33, 15.99], [-3.6, 4.4, 16.02], [-6.34, -0.22, 17.88], [-6.35, 2.86, 17.9], [-6.34, 5.97, 17.86], [-3.62, 1.34, 17.9], [-3.61, 4.42, 17.91], [-8.13, 5.97, 18.48], [-5.42, 1.32, 18.5], [-5.43, 4.42, 18.46], [-2.68, -0.21, 18.47], [-2.7, 2.88, 18.49], [4.48, -0.29, 12.87], [-0.87, 2.85, 13.0], [-0.92, 5.92, 13.02], [1.87, 1.31, 12.75], [1.88, 4.39, 12.8], [-2.69, 5.92, 13.56], [0.05, 1.32, 13.52], [0.06, 4.4, 13.51], [2.75, -0.27, 13.53], [2.82, 2.86, 13.5], [-2.7, 5.95, 15.44], [0.07, 1.31, 15.4], [0.07, 4.41, 15.41], [2.76, -0.21, 15.41], [2.77, 2.86, 15.38], [4.58, -0.24, 15.99], [-0.87, 2.86, 15.99], [-0.88, 5.95, 15.99], [1.86, 1.33, 16.02], [1.87, 4.42, 15.99], [-0.87, -0.2, 17.91], [-0.88, 2.86, 17.89], [-0.88, 5.97, 17.88], [1.84, 1.34, 17.91], [1.85, 4.42, 17.88], [-2.68, 5.97, 18.49], [0.04, 1.33, 18.51], [0.04, 4.42, 18.46], [2.78, -0.21, 18.48], [2.76, 2.89, 18.5], [-6.9, 5.58, 2.02], [-5.07, 0.45, 2.01], [-5.96, 3.01, 2.0], [-4.15, 5.6, 2.03], [-2.35, 0.45, 1.99], [-3.25, 3.0, 2.01], [-2.33, 4.31, 4.23], [-3.26, 6.9, 4.24], [-1.43, 1.74, 4.24], [-5.07, 4.32, 4.24], [-5.98, 6.89, 4.25], [-4.16, 1.74, 4.23], [-3.25, 3.04, 6.44], [-4.16, 5.62, 6.45], [-2.33, 0.46, 6.47], [-5.99, 3.05, 6.43], [-6.88, 5.62, 6.49], [-5.08, 0.46, 6.45], [-4.13, 1.86, 8.55], [-5.09, 4.35, 8.68], [-5.91, 6.87, 8.72], [-1.5, 1.74, 8.8], [-2.29, 4.38, 8.57], [-3.24, 6.9, 8.71], [-4.01, 1.21, 10.97], [-5.92, 2.73, 10.89], [-3.34, 3.72, 10.78], [-4.14, 6.18, 11.07], [-1.44, 5.58, 2.03], [0.39, 0.46, 2.02], [-0.5, 3.01, 2.0], [1.31, 5.6, 2.03], [3.11, 0.45, 1.99], [2.21, 3.01, 2.01], [3.11, 4.32, 4.24], [2.21, 6.89, 4.24], [4.01, 1.74, 4.24], [0.4, 4.3, 4.24], [-0.52, 6.89, 4.26], [1.3, 1.74, 4.24], [2.22, 3.05, 6.51], [1.31, 5.61, 6.5], [3.11, 0.48, 6.47], [-0.53, 3.02, 6.46], [-1.41, 5.62, 6.44], [0.38, 0.47, 6.49], [1.22, 1.74, 8.71], [0.39, 4.32, 8.69], [-0.5, 6.92, 8.72], [4.0, 1.73, 8.72], [3.12, 4.27, 8.74], [2.21, 6.92, 8.68], [0.4, 0.34, 10.99], [-0.71, 3.06, 10.94], [-1.25, 5.65, 10.9], [3.19, 0.5, 10.84], [1.97, 2.92, 10.89], [1.3, 5.42, 10.88], [-7.33, 6.48, 10.66]]}, "notes_on_the_results": {"doubts": ["For Cl in place of Mo, with one Mo vacancy, at the interface: in this narrow cell it can travel through its periodic image, by a closed row of displaced atoms or by leaving a part of itself behind, which is no lone defect's route. Such forms, and the hops whose proposed paths do so, were set aside. "]}, "run_times": ["search for forms and paths on the learned potential PET-MAD, 31 runs (127 to 152 atoms): 3 to 2,077 s each on 8 vCPUs (AMD EPYC, AMD EPYC 9755, Intel Xeon).", "search for forms and paths on the learned potential PET-MAD, 4 runs (151 to 153 atoms): 63 to 7,327 s each on 16 vCPUs (AMD EPYC, AMD EPYC 9755, Intel Xeon).", "r²SCAN relaxations of forms, paths and saddles in the DFT code, 119 runs (128 to 152 atoms): 228 to 4,209 s each on 8 vCPUs (AMD EPYC, AMD EPYC 9755, Intel Xeon, Intel Xeon 6975P-C).", "r²SCAN single point, with a search for lower electronic states, in the DFT code, 12 runs (151 to 152 atoms): 40 to 53 s each on one H100.", "PBEsol stresses of the perfect crystal, for its lattice, in the DFT code (1 atoms): 5 s on 16 vCPUs (AMD EPYC).", "PBEsol single point, with a search for lower electronic states, in the DFT code, 5 runs (151 to 152 atoms): 23 to 27 s each on one H100.", "RPBE stresses of the perfect crystal, for its lattice, in the DFT code (1 atoms): 4 s on 16 vCPUs (AMD EPYC).", "RPBE single point, with a search for lower electronic states, in the DFT code, 5 runs (151 to 152 atoms): 24 to 30 s each on one H100.", "force constants on the learned potential PET-MAD, from which DFT's optimiser starts, 15 runs (151 atoms): 38 to 85 s each on 8 vCPUs (AMD EPYC 9755).", "r²SCAN relaxations of forms, paths and saddles in the DFT code, 17 runs (151 atoms): 12 to 130 s each on one H100.", "r²SCAN single point, with a search for lower electronic states, in the DFT code (152 atoms): 37 s on one H200.", "PBEsol single point, with a search for lower electronic states, in the DFT code (152 atoms): 24 s on one H200.", "RPBE single point, with a search for lower electronic states, in the DFT code (152 atoms): 29 s on one H200.", "r²SCAN single point, with a search for lower electronic states, in the DFT code, 4 runs (128 to 129 atoms): 344 to 752 s each on 16 vCPUs (AMD EPYC, Intel Xeon).", "PBEsol single point, with a search for lower electronic states, in the DFT code, 4 runs (128 to 129 atoms): 217 to 581 s each on 16 vCPUs (AMD EPYC, AMD EPYC 9R45, Intel Xeon).", "RPBE single point, with a search for lower electronic states, in the DFT code, 4 runs (128 to 129 atoms): 160 to 485 s each on 16 vCPUs (AMD EPYC, Intel Xeon)."]}